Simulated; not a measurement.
{"formula": "BaSr6Ca2", "space_group": "C2/m", "property": "plasma frequency and Fermi velocity", "method": {"name": "r²SCAN", "program": "The DFT code and BoltzTraP2 26.3.1", "known_error": "In our tests on 28 metals, its plasma frequencies missed the measured ones by 13% in the median and were mostly too high, most of all in the magnets Fe and FeSn, at 1.7 and 2.6 times the measured."}, "notes": ["BoltzTraP2 interpolated the bands from 2408 irreducible k-points. The sums over the Fermi surface are at 300 K, without spin–orbit coupling. The plasma frequency is Drude's, unscreened. All electrons are taken to have one mean free path λ, which isn't calculated. Correlations that make electrons heavier are left out.", "These are the figures of the magnetic order that is given, and can change much with that order."], "caution": "The crystal's structure or ground state is in some doubt; see the notes after the results.", "values": {"plasma_frequency_eV": 1.98, "rms_fermi_velocity_1e5_m_per_s": 3.22, "resistivity_times_mean_free_path_1e-16_ohm_m2": 45.2, "lowest_plasma_frequency_eV": 1.76, "highest_plasma_frequency_eV": 2.33, "resistivity_times_mean_free_path_along_best_axis_1e-16_ohm_m2": 33.6, "resistivity_times_mean_free_path_along_worst_axis_1e-16_ohm_m2": 56.5}, "structure": {"cell": {"a": 7.347, "b": 12.728, "c": 10.516, "beta": 90.19}, "sites": [["Ba", "2a", 0, 0, 0], ["Sr", "4g", 0, 0.3356, 0], ["Sr", "8j", 0.1691, 0.1659, 0.662], ["Ca", "4i", 0.3374, 0, 0.338]], "relaxed_in": "r²SCAN", "starting_structure": "a calculated one from the Alexandria database"}, "ground_state": {"method": "r²SCAN", "program": "dft", "energy_above_hull_meV_per_atom": 27, "magnetic_order": "ferromagnetic", "kind_of_order_is_decided_in_this_method": false}, "notes_on_the_results": {"notes": ["The plasma frequency is 2.33 eV along c, 1.82 along b and 1.76 along a, with a root mean square of 1.98.", "The resistivity times λ is 33.6 × 10⁻¹⁶ Ω m² along c, 52.9 along b and 56.5 along a, with a harmonic mean of 45.2.", "The mean plasma frequency is 1.53 eV for the majority spin and 1.27 eV for the minority spin, which add in squares. In these sums the two spins have 0.33 and 0.47 states per eV and atom, with root-mean-square velocities of 3.87 and 2.68 × 10⁵ m/s. With one relaxation time, the current's spin polarisation is 18%, in favour of the majority spin.", "The remaining notes are on the crystal's structure and ground state.", "The magnetic order is undecided, since no order with opposed spins was tried. DFT often gives a metal weak moments that the real one lacks, so this one's may not be real."]}, "run_times": {"this_property": ["r²SCAN single point with band energies, 18 runs (9 atoms, 180 k-points, spin-polarised): from 59 s (bands at 55 k-points) to 3.3 min (bands at 320 k-points) on 16 vCPUs (AMD EPYC), summing to 40 min.", "BoltzTraP2, band interpolation and Boltzmann transport, 5 runs (9 atoms): from 5 s (18 bands, 55 irreducible k-points) to 32 s (20 bands, 2,408 irreducible k-points) on 4 vCPUs (AMD EPYC), summing to 58 s.", "Together these used 11 vCPU-hours."]}}